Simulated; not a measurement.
{"formula": "TiN", "space_group": "Fm-3m", "property": "the phonon spectrum, its stability, and the vibrational entropy and zero-point energy", "method": {"name": "harmonic phonons, starting from the crystal as relaxed in r²SCAN", "program": "dft", "settings": {"functional": "PBEsol"}, "run_in": "PBEsol", "as_run": ["The crystal was first relaxed again in that method, from 9.48 to 9.29 Å³ per atom."], "by_quantity": ["standard entropy: PBEsol, harmonic, at 298 K, on the crystal relaxed again in that", "heat capacity: PBEsol, harmonic, at constant volume, at 298 K, on the crystal relaxed again in that", "highest phonon at Γ without LO–TO splitting: PBEsol, harmonic, on the crystal relaxed again in that"], "in_general": "Force constants come from frozen waves, after relaxing the crystal again if the functional is another, and the LO–TO splitting from Born charges. Anharmonicity is left out, so a structure that heat keeps stable can have imaginary modes. Soft modes depend strongly on the cell, and therefore on the functional. Nine in ten simple crystals' entropies lie within 6% of measured ones (76 tests; CRC Handbook; Robie and Hemingway, 1995). The DFT code gives the forces and Born charges. Our own scripts find the force constants and frequencies at the calculated wavevectors. phonopy interpolates between them, and the scripts sum over its modes."}, "notes": ["Dispersion: every mode's frequency in cm⁻¹ along three lines from Γ, in the reciprocal axes of the conventional cell, up to the wave that doubles the primitive cell. A point with * is interpolated."], "structure": {"cell": {"a": 4.232}, "sites": [["Ti", "4a", 0, 0, 0], ["N", "4b", 0.5, 0.5, 0.5]], "relaxed_in": "r²SCAN", "starting_structure": "a measured one from the Crystallography Open Database"}, "values": {"has_no_imaginary_phonon_by_PBEsol": true, "lowest_optical_phonon_at_Γ_(negative_if_imaginary)_by_PBEsol_in_cm⁻¹": 535, "highest_phonon_at_Γ_without_the_LO_shift_by_PBEsol_in_cm⁻¹": 535, "lowest_phonon_among_the_waves_that_double_the_cell_(negative_if_imaginary)_by_PBEsol_in_cm⁻¹": 198, "most_imaginary_phonon_(negative_or_0_if_there_is_none)_by_PBEsol_in_cm⁻¹": 0, "top_of_the_phonon_spectrum_by_PBEsol_in_cm⁻¹": 606, "mean_phonon_frequency_by_PBEsol_in_cm⁻¹": 400, "ratio_of_the_lowest_phonon_gap's_upper_edge_to_its_lower_(1_if_there_is_no_gap)_by_PBEsol": 1.69, "zero-point_energy_by_PBEsol_in_meV_per_atom": 74.4, "vibrational_entropy_at_298_K_by_PBEsol_in_J/(K·mol_of_atoms)": 14.8, "harmonic_heat_capacity_at_298_K_by_PBEsol_in_J/(K·mol_of_atoms)": 18.2}, "notes_on_the_results": {"notes": ["Harmonic phonons with PBEsol, by frozen waves at 8 distinct wavevectors, interpolated by phonopy from a superlattice that is at least 11 Å across. The crystal was first relaxed again in that method, from 9.48 to 9.29 Å³ per atom. The electrons are smeared by 0.15 eV, which weakens any anomaly that comes from the Fermi surface.", "Structure in PBEsol: {\"group\": \"Fm-3m\", \"cell\": {\"a\": 4.204}, \"sites\": [[\"Ti\", \"4a\", 0, 0, 0], [\"N\", \"4b\", 0.5, 0.5, 0.5]]} Neighbours: Ti has 6 N at 2.10 Å and 12 Ti at 2.97 Å [TiN₆ octahedron]. N has 6 Ti at 2.10 Å.", "Stability: no mode is imaginary at the wavevectors that were calculated, and the interpolation finds none between them, though it can miss a weak instability to a uniform strain.", "At Γ the optical modes are at 535 (×3) cm⁻¹. The whole spectrum's top is 606 cm⁻¹.", "On the zone's boundary, where a wave doubles the cell, the lowest mode at each point is 198 cm⁻¹ at L and 266 cm⁻¹ at X. The softest has 100% of its kinetic energy on Ti, and moves the atoms mostly across the wavevector. Ti moves furthest.", "Branches, with each element's share of their kinetic energy: 3 from 0 to 312 cm⁻¹ (95% Ti); 3 from 526 to 606 cm⁻¹ (95% N). The gap between them is 214 cm⁻¹ wide, and the frequency of its upper edge is 1.69 times that of its lower edge.", "The mean frequency is 400 cm⁻¹. By element it is 260 for Ti and 539 for N. At 298 K the root-mean-square displacement along one axis is 0.056 Å for Ti and 0.057 Å for N.", "The zero-point energy is 74.4 meV per atom, and the vibrational free energy, with it, is 57 meV per atom at 298 K, −14 at 600 K and −163 at 1000 K. At 298 K the entropy is 14.8 and the heat capacity at constant volume 18.2 J/(K·mol of atoms), which is 73% of 3R. These leave out anharmonicity, thermal expansion and the electrons' part.", "Along (ζ, 0, 0), ζ = 0: 0 (×3), 535 (×3); ζ = 1/4*: 107 (×2), 193, 538 (×2), 561; ζ = 1/2: 198 (×2), 265, 534 (×2), 578; ζ = 3/4*: 260 (×2), 287, 541 (×2), 576; ζ = 1: 266 (×2), 312, 544 (×2), 564.", "Along (ζ, ζ, 0), ζ = 0: as above; ζ = 1/4*: 149, 162, 250, 540, 549, 567; ζ = 1/2: 181, 259, 270, 527, 545, 587; ζ = 3/4*: 238, 286, 291, 541, 557, 567; ζ = 1: 266 (×2), 312, 544 (×2), 564.", "Along (ζ, ζ, ζ), ζ = 0: as above; ζ = 1/8*: 103 (×2), 177, 543 (×2), 550; ζ = 1/4: 180 (×2), 289, 550 (×2), 574; ζ = 3/8*: 203 (×2), 294, 550 (×2), 596; ζ = 1/2: 198 (×2), 268, 549 (×2), 606."]}, "run_times": {"this_calculation": ["PBEsol single point, 4 runs (2 atoms): from 1 s (8×8×8 k-mesh) to 58 s (24×24×24 k-mesh) on 4 vCPUs (Intel Xeon), summing to 84 s.", "PBEsol single point, 9 runs: from 10 s (4 atoms, 6,912 k-points) to 75 s (8 atoms, 3,456 k-points) on 16 vCPUs (Intel Xeon), summing to 4.5 min.", "PBEsol relaxation, 2 runs (2 atoms): 6 s (17×17×17 k-mesh, 5 steps) and 8 s (22×22×22 k-mesh, 3 steps) on 4 vCPUs (Intel Xeon).", "phonopy, phonon spectrum and thermal properties from given force constants (2 atoms): 2 s on 4 vCPUs (Intel Xeon).", "phonopy, phonon dispersion from given force constants (2 atoms): 1 s on 4 vCPUs (Intel Xeon).", "Together these used 80 vCPU-minutes."]}}